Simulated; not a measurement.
{"formula": "AgNpBr6", "space_group": "C2/m", "property": "magnetic ground state among collinear orders", "method": {"name": "r²SCAN+rVV10", "program": "dft", "known_error": "On compounds of Ce, Yb and the actinides in our tests, it told rightly whether a magnet has a net moment or is an antiferromagnet in 29 of 41, and gave moments to 30 of 43 that have no magnetic order."}, "notes": ["The moments are spins alone, and a site's is that within a sphere whose radius is about 0.4 of its atom's shortest bond.", "A label such as Br1 counts that element's sites, in the structure's order.", "The values with spin–orbit coupling rest on a further run, with no atom moved and the spins started along c. All the others leave it out. A small change in an actinide's spin doesn't show that the coupling matters little.", "A partly filled 5f shell has several states in r²SCAN, and a calculation can end in one that is up to 0.1 eV per atom above the lowest, with another gap and another ranking of the magnetic orders.", "The moments on neptunium are the spins alone, without the orbital moment, which opposes the spin and is usually as large or larger. The real moments on neptunium, and their order, may be quite different, or they may vanish.", "r²SCAN puts the filled 5f levels of neptunium too high and the empty ones too low, so the real gap may be much wider than r²SCAN's, as it was by 1.5 to 2 eV in our tests of three dioxides."], "caution": "Some of these results are doubtful; see the notes after them.", "values": {"magnetic_order": "ferrimagnetic", "kind_of_order_is_decided_in_this_method": true, "net_moment_μB_per_formula_unit": 2.0, "magnetisation_T": 0.093, "site_moments_μB": {"Ag": -0.26, "Np": 2.86, "Br1": -0.06, "Br2": -0.14}, "with_spin_orbit": {"sizes_of_spin_moments_μB": {"Ag": 0.25, "Np": 2.68}, "net_spin_moment_μB_per_formula_unit": 1.9}, "without_it_on_the_same_k_points": {"sizes_of_spin_moments_μB": {"Ag": 0.26, "Np": 2.86}, "net_spin_moment_μB_per_formula_unit": 2.0}, "list_of_orders": [{"order": "parallel spins on Np with Ag opposed", "energy_meV_per_magnetic_atom": 0}, {"order": "spins opposed in all of the Np–Np pairs at 6.70 Å and none at 6.91 Å", "energy_meV_per_magnetic_atom": 5.4}, {"order": "spins opposed in half of the Np–Np pairs at 6.70 Å and all at 6.91 Å", "energy_meV_per_magnetic_atom": 5.7}, {"order": "spins opposed in 1/4 of the Np–Np pairs at 6.70 Å and none at 6.91 Å", "energy_meV_per_magnetic_atom": 63}]}, "structure": {"cell": {"a": 6.869, "b": 11.502, "c": 6.908, "beta": 112.78}, "sites": [["Ag", "2a", 0, 0, 0], ["Np", "2d", 0, 0.5, 0.5], ["Br", "4i", 0.2675, 0, 0.7354], ["Br", "8j", 0.2646, 0.3321, 0.7598]], "relaxed_in": "r²SCAN+rVV10", "starting_structure": "a calculated one from the Alexandria database"}, "ground_state": {"method": "r²SCAN+rVV10", "program": "dft", "energy_above_hull_meV_per_atom": 1}, "notes_on_the_results": {"notes": ["By their coarse meshes of k-points, the list's energies can be several meV off.", "The pairs that Br bridges at over 140° are Ag–Br–Np at 5.74 Å (180°), all opposed.", "This is the lowest state found from 12 collinear starts. The list's distances and energies, per Np, are from rougher runs with fewer k-points, on the structure relaxed from parallel spins. With the full k-points, and relaxed only where that promised a gain, the best other state whose large spins aren't parallel lies 5.4 meV per Np higher. The list leaves out further states, from +92 up."]}}